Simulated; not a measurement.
{"material": "amorphous Ge₂₇Sb₇Se₅₆Te₁₀", "family": "infrared chalcogenide glasses", "design": {"base": "Se", "second": "Ge", "second_percent": 27, "third": "Te", "third_percent": 10, "fourth": "Sb", "fourth_percent": 7}, "nominal_atomic_percent": {"Ge": 27.0, "Sb": 7.0, "Se": 56.0, "Te": 10.0}, "method": "One cell of this glass, which learned potentials quenched from the melt and DFT then relaxed. One cell's values scatter about the glass's. The melts were cooled under a load, which was chosen to bring six trial glasses near their measured densities. So fast a quench leaves more disorder than a real glass has, and the composition may really crystallise or unmix. VASP then calculated the cells in r²SCAN+rVV10 at one k-point, without spin. A cell counts as relaxed if no force is over 0.15 eV/Å. A learned potential proposes how the ions follow a strain or a field, and directions in which it slides are pinned. That can leave one cell's modulus a fifth too high. The moduli are Voigt's averages, an upper bound. Neighbours are counted within 0.4 Å of the sum of their covalent radii but not across four-membered rings, and their means are over the atoms. The mean bond length averages each kind of bond's median. The formation energy is from the elements' crystals and molecules, whose runs had their own cutoff and k-meshes, with no correction. The electrons' responses are plain r²SCAN's. The spectrum is of independent electrons on a finer mesh, with the empty bands raised by HSE06's shift. Tauc's line is fitted where α is 100,000 to 400,000 per cm. The index is at 1550 nm, from that spectrum alone. The index leaves out the defects' absorption, below the Tauc gap or under 0.25 eV in r²SCAN. A nearly gapless cell's index can be a fifth from the others'.", "check_against_measurements": {"summary": "Against measurements on chalcogenide films and glasses, this method's mean error, and its root-mean-square error in a change, were: density 3% low and 4% (32 cases, and 1 with no value); Young's modulus 14% low and 20% (32 cases); index 7% high and 11% (18 cases); dielectric constant κ 4% high and 24% (8 cases, and 2 with no value); Tauc gap 22% low and 29% (27 cases). Over amorphous materials of all sorts, they were 1% high and 2% for 50 bond lengths, and 1% high and 13% for 53 coordination numbers. Between like materials the Tauc gap did no better than predicting no change. There were too few cases to judge dielectric constant κ. No formation energy or thermal conductivity was compared.", "properties": {"density": {"bar": "met", "least_change_taken_as_resolved": "10%"}, "Young's modulus": {"bar": "missed, with an error in a change of 20%, against a bar of 13% and 44% for predicting no change", "least_change_taken_as_resolved": "22%"}, "refractive index": {"bar": "missed, with an error in a change of 11%, against a bar of 3.5% and 22% for predicting no change", "least_change_taken_as_resolved": "13%"}, "mean bond length": {"bar": "missed, with an error in a change of 2.7% among films, against a bar of 2% and 22% for predicting no change", "least_change_taken_as_resolved": "4%"}, "mean coordination number": {"bar": "missed, with an error in a change of 13% (15% among films), against a bar of 10% and 69% for predicting no change", "least_change_taken_as_resolved": "17%"}}, "failed": {"Tauc gap, between like materials": "an error in a change of 29%, against a bar of 9% and 24% for predicting no change"}}, "atoms_in_the_cell": {"Ge": 27, "Sb": 8, "Se": 57, "Te": 10}, "density_g_per_cm3": 4.58, "youngs_modulus_gpa": 19.069, "mean_coordination": 2.627, "mean_bond_length_angstrom": 2.466, "formation_energy_ev_per_atom": -0.163, "static_dielectric_constant": 11.71, "refractive_index": 2.858, "tauc_gap_ev": 1.259, "bulk_modulus_gpa": 13.823, "shear_modulus_gpa": 7.507, "electronic_dielectric_constant": 7.79, "hse06_gap_between_levels_at_gamma_ev": 0.785, "failures": [], "structure_from_the_learned_potential": {"cubic_cell_side_angstrom": 14.536, "positions_angstrom": {"Ge": [[9.084, 1.053, 7.126], [4.812, 9.638, 4.766], [12.154, 3.739, 1.006], [9.638, 13.887, 10.246], [12.591, 1.156, 8.185], [14.422, 12.317, 1.799], [5.948, 1.437, 0.165], [1.934, 8.436, 12.843], [6.882, 0.095, 4.572], [7.377, 10.966, 11.369], [10.978, 1.736, 12.665], [11.46, 1.034, 4.897], [4.534, 13.165, 5.763], [14.318, 9.611, 3.446], [0.845, 4.785, 2.756], [13.765, 7.116, 0.831], [14.004, 1.126, 2.795], [7.923, 7.855, 13.611], [4.551, 4.369, 1.368], [2.511, 4.59, 7.346], [8.86, 5.458, 5.134], [6.921, 7.543, 2.585], [5.417, 7.897, 13.714], [1.944, 7.928, 6.121], [10.499, 7.997, 7.373], [4.05, 11.374, 12.657], [5.186, 2.861, 11.572]], "Sb": [[4.565, 10.299, 8.61], [4.672, 6.143, 9.28], [12.682, 8.173, 12.102], [9.829, 7.909, 10.608], [0.486, 11.647, 12.494], [12.96, 3.823, 11.063], [13.465, 9.728, 8.777], [4.626, 1.407, 8.298]], "Se": [[1.396, 6.23, 0.758], [12.815, 11.443, 3.344], [4.571, 0.377, 4.15], [10.257, 2.551, 0.25], [3.371, 7.82, 4.231], [3.253, 11.394, 4.891], [8.638, 10.111, 13.254], [10.434, 3.184, 10.874], [6.839, 12.732, 5.981], [0.799, 5.858, 6.254], [13.267, 9.204, 14.386], [14.173, 2.284, 4.898], [11.912, 0.142, 2.564], [1.212, 14.093, 2.744], [3.109, 3.855, 3.126], [0.382, 11.893, 8.294], [0.253, 9.565, 5.794], [11.666, 6.741, 9.082], [9.79, 14.195, 12.605], [8.87, 6.164, 12.239], [11.904, 13.836, 9.517], [10.886, 2.605, 7.421], [6.121, 9.389, 6.689], [12.176, 5.713, 14.234], [14.13, 2.759, 8.995], [7.371, 2.12, 5.825], [11.237, 10.241, 7.41], [3.892, 6.754, 12.347], [6.312, 9.082, 10.384], [5.803, 12.691, 11.723], [13.325, 1.68, 12.511], [14.412, 2.781, 1.083], [8.569, 4.911, 7.436], [8.963, 11.643, 9.752], [4.888, 6.866, 1.371], [0.41, 7.31, 11.242], [8.032, 0.778, 9.235], [4.661, 5.368, 6.809], [12.482, 10.565, 11.046], [2.434, 4.918, 9.718], [2.828, 10.131, 11.069], [8.821, 7.247, 1.23], [6.667, 6.062, 4.396], [13.333, 7.452, 3.135], [6.521, 9.824, 3.086], [3.584, 1.421, 14.401], [4.837, 10.052, 14.477], [2.564, 12.807, 13.757], [11.819, 4.406, 3.24], [2.665, 8.457, 8.341], [3.677, 1.242, 10.725], [6.311, 4.159, 10.01], [3.537, 13.586, 7.86], [6.533, 13.788, 0.861], [9.908, 13.804, 5.863], [7.047, 1.923, 12.666], [6.564, 3.157, 1.716]], "Te": [[2.373, 2.11, 6.793], [10.588, 7.348, 4.907], [9.59, 3.252, 3.851], [13.196, 13.068, 14.181], [3.469, 3.836, 13.462], [0.702, 13.459, 10.315], [8.415, 14.223, 2.516], [13.93, 0.013, 6.175], [8.023, 7.259, 8.357], [1.6, 10.361, 1.755]]}}, "structure_relaxed_by_dft": {"cubic_cell_side_angstrom": 14.673, "positions_angstrom": {"Ge": [[9.047, 0.996, 7.194], [4.856, 9.694, 4.775], [12.205, 3.735, 1.082], [9.707, 14.093, 10.344], [12.55, 1.272, 8.313], [14.664, 12.453, 1.859], [5.715, 1.563, 0.335], [2.174, 8.53, 12.802], [6.812, 0.062, 4.624], [7.496, 11.133, 11.229], [10.967, 1.8, 12.826], [11.391, 0.902, 4.965], [4.548, 13.22, 5.984], [14.588, 9.667, 3.459], [0.686, 4.62, 2.894], [14.126, 7.008, 0.875], [13.992, 1.065, 2.927], [8.033, 8.119, 13.692], [3.915, 3.963, 1.694], [2.556, 4.471, 7.321], [8.899, 5.699, 5.054], [6.901, 7.873, 2.43], [5.555, 8.085, 13.839], [2.043, 7.91, 6.137], [10.725, 8.12, 7.446], [4.223, 11.608, 12.604], [5.254, 2.963, 11.719]], "Sb": [[4.624, 10.325, 8.441], [5.003, 5.918, 9.073], [13.058, 8.109, 12.182], [10.036, 8.027, 10.739], [0.706, 11.842, 12.675], [12.897, 3.94, 11.163], [13.727, 9.748, 8.924], [4.577, 1.395, 8.422]], "Se": [[1.568, 5.978, 0.89], [13.062, 11.482, 3.355], [4.465, 0.277, 4.36], [10.285, 2.574, 0.315], [3.438, 7.851, 4.208], [3.239, 11.326, 5.396], [8.836, 10.287, 13.06], [10.383, 3.268, 11.057], [6.878, 12.848, 6.092], [0.875, 5.841, 6.303], [13.786, 9.094, 14.452], [14.088, 2.244, 5.043], [11.965, 14.596, 2.677], [1.174, 14.279, 2.873], [2.58, 3.291, 3.585], [0.497, 11.898, 8.416], [0.289, 9.507, 5.832], [11.807, 6.775, 9.152], [9.825, 14.368, 12.722], [9.034, 6.35, 12.413], [12.015, 14.129, 9.742], [10.816, 2.617, 7.451], [6.24, 9.318, 6.642], [12.374, 5.733, 14.475], [14.047, 2.944, 9.04], [7.355, 2.079, 5.882], [11.55, 10.326, 7.503], [4.227, 7.029, 12.148], [6.448, 9.246, 10.261], [5.955, 12.887, 11.58], [13.318, 1.808, 12.613], [14.383, 2.662, 1.164], [8.573, 5.112, 7.361], [9.205, 11.834, 9.752], [5.145, 6.888, 1.171], [0.639, 7.366, 11.203], [8.031, 0.76, 9.33], [4.753, 4.984, 6.644], [12.784, 10.546, 11.218], [2.697, 4.891, 9.677], [2.956, 10.324, 11.062], [8.941, 7.872, 1.232], [6.746, 6.438, 4.335], [13.672, 7.493, 3.171], [6.392, 10.144, 3.027], [3.396, 1.98, 14.535], [4.956, 10.308, 14.443], [2.805, 13.148, 13.7], [11.899, 4.451, 3.315], [2.829, 8.366, 8.342], [3.838, 1.22, 10.897], [6.551, 4.0, 10.044], [3.573, 13.659, 8.091], [6.096, 13.932, 0.952], [9.874, 13.818, 6.008], [6.993, 2.007, 13.04], [6.161, 2.932, 2.178]], "Te": [[2.173, 1.954, 7.079], [10.811, 7.446, 4.978], [9.62, 3.419, 3.943], [13.492, 13.214, 14.341], [3.772, 4.406, 13.308], [0.63, 13.533, 10.383], [8.119, 14.306, 2.404], [13.795, 0.003, 6.326], [8.223, 7.454, 8.426], [1.768, 10.524, 1.848]]}}, "run_times": ["melt and quench on a learned NEP in LAMMPS, and an anneal on PET-MAD-S 1.6, 6 runs (98 to 102 atoms): 1,030 to 1,077 s each on 4 vCPUs (AMD EPYC).", "r²SCAN+rVV10 relaxation in VASP, 6 runs (98 to 102 atoms): 949 to 1,748 s each on 16 vCPUs (AMD EPYC, Intel Xeon).", "r²SCAN response to a field in VASP, 4 runs (98 to 102 atoms): 1,381 to 2,532 s each on 16 vCPUs (AMD EPYC, Intel Xeon).", "r²SCAN+rVV10 force constants in VASP, 4 runs (98 to 102 atoms): 379 to 595 s each on 16 vCPUs (AMD EPYC, Intel Xeon).", "r²SCAN+rVV10 elastic constants in VASP, 6 runs (98 to 102 atoms): 771 to 1,339 s each on 16 vCPUs (AMD EPYC).", "HSE06 levels in VASP, 4 runs (98 to 102 atoms): 203 to 320 s each on 16 vCPUs (AMD EPYC, Intel Xeon).", "r²SCAN optical spectrum in VASP, 4 runs (98 to 102 atoms): 357 to 1,023 s each on 16 vCPUs (AMD EPYC, Intel Xeon)."]}